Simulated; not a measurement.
{"formula": "TlCeP2Se6", "space_group": "P2_1/c", "property": "refractive index and optical absorption", "method": {"name": "r²SCAN+rVV10 by independent particles, moved to HSE06's gap, without excitons, local fields, phonons or spin–orbit coupling", "program": "dft", "known_error": "We have no test on magnets, and in our tests on 54 other crystals with direct gaps over 1.2 eV, it missed the refractive index measured below the gap by 3% on average."}, "notes": ["Spin–orbit coupling, which is left out, splits a partly filled f shell, and may change the gap and this spectrum markedly.", "The onsets share the error of HSE06's gap. We have no test on such magnets, and in our tests on 44 magnetic insulators of 3d metals HSE06 missed the measured gap by 0.7 eV on average.", "Coordinates of k are in the reciprocal axes of the conventional cell.", "The remaining notes are on the crystal's structure and ground state.", "r²SCAN leaves the 4f electron of trivalent Ce at the Fermi level, which can make an insulator a metal. A partly filled 4f shell has several states in r²SCAN, and a calculation can end in one that is up to 0.1 eV per atom above the lowest.", "r²SCAN+rVV10 can choose the wrong magnetic order, or give one to a crystal that really has none."], "caution": "The crystal's structure or ground state is in some doubt; see the notes after the results.", "structure": {"cell": {"a": 12.311, "b": 7.741, "c": 11.869, "beta": 109.85}, "sites": [["Tl", "4e", 0.1291, 0.0918, 0.3754], ["Ce", "4e", 0.3481, 0.605, 0.5944], ["P", "4e", 0.2056, 0.6184, 0.2662], ["P", "4e", 0.3213, 0.0982, 0.7541], ["Se", "4e", 0.1041, 0.5179, 0.3687], ["Se", "4e", 0.1237, 0.7109, 0.0826], ["Se", "4e", 0.2094, 0.209, 0.1377], ["Se", "4e", 0.3273, 0.6847, 0.8657], ["Se", "4e", 0.4078, 0.1936, 0.9372], ["Se", "4e", 0.4472, 0.5255, 0.1842]], "relaxed_in": "r²SCAN+rVV10", "starting_structure": "a calculated one from the Materials Project"}, "values": {"refractive_index_at_long_wavelengths": 2.54, "electronic_permittivity": 6.44, "refractive_index_at_589_nm": 2.67, "refractive_index_at_589_nm_by_polarisation": {"along b": 2.62, "at 7° from a": 2.62, "nearly perpendicular to the ab plane": 2.76}, "birefringence_at_long_wavelengths": 0.125, "birefringence_at_589_nm": 0.14, "abbe_number": null, "onset_of_direct_absorption_at_1_per_μm_eV": 3.19, "onset_above_band_gap_eV": 0.67, "onset_of_direct_absorption_at_10_per_μm_eV": 3.97, "direct_absorption_at_589_nm_per_μm": 0, "efficiency_of_an_ideal_solar_cell_0.5_μm_thick_by_direct_absorption_percent": 3.4}, "ground_state": {"method": "r²SCAN+rVV10", "program": "dft", "energy_above_hull_meV_per_atom": 0, "magnetic_order": "ferromagnetic"}, "notes_on_the_results": {"notes": ["Every transition is moved up by 1.67 eV, which makes the least direct gap 2.65 eV, as in HSE06. The band gap in HSE06 is 2.52 eV, and without a phonon or the flip of a spin nothing is absorbed between the two.", "The transition across r²SCAN+rVV10's least direct gap, at the zone-boundary point k = (0.5, 0, 0), is forbidden or nearly so: its Kane energy 2|p|²/m is under 0.01 eV. The first transition at that point whose mean Kane energy is 1 eV or more lies 1.61 eV higher.", "Direct absorption that is under 1 per μm, but can still matter in a thick piece, begins at the least direct gap of 2.65 eV.", "Some polarisation reaches 1 per μm at 3.15 eV, and at 3.24 eV all of them do, a spread of 0.09 eV. The first polarisation lies along b and the last nearly perpendicular to the bc plane, 90° apart.", "Up to 10 eV, the mean ε₂, smoothed by 0.1 eV, has a peak of 12 at 6.0 eV.", "The mean index rises by 0.1137 from 656 to 486 nm, for an Abbe number of 14.7, which doesn't count, since the crystal absorbs at or near those wavelengths.", "Sunlight (AM1.5G) offers 5.9 mA/cm² above the band gap of 2.52 eV, of which a film 500 nm thick on a mirror, with no reflection at its front, absorbs 1.7 by direct transitions. With only the radiative loss of a perfect absorber with that gap, a film's efficiency would be 3.4%. That is as uncertain as the absorption near the edge.", "The shift exceeds the gap that it corrects, so the strength of the absorption near the edge is uncertain. Where that absorption is strong, the index is uncertain too, even at long wavelengths. In a magnet one shift for all transitions is crude, and those within an ion's own shell, which colour many such crystals, are missing. Local fields, which are strong in a molecule or a molecular ion, would lower the index most along its bonds, and can halve the birefringence. With Tl, spin–orbit coupling could lower the edge by anything from almost nothing to about 1.2 eV, and no value from this spectrum is corrected for that. If p, d or f levels of Tl form a band edge, spin–orbit coupling mixes them, which can brighten a weak or forbidden transition, though not one that parity forbids, and can shrink the spread between polarisations. r²SCAN+rVV10 misplaces the f levels of Ce, so the transitions from or to them are unreliable.", "The remaining notes are on the crystal's structure and ground state.", "Beside the open 4f shell of trivalent Ce, the gap in r²SCAN+rVV10 usually opens at the 4f levels, and one of this size was typically a third of HSE06's in our tests."]}, "run_times": {"this_property": ["HSE06 single point with band energies, with its SCF unconverged, 2 runs (40 atoms, 9 k-points, bands at 3 k-points, spin-polarised): 9.8 to 13 min each on 32 vCPUs (Intel Xeon).", "PBEsol+U single point, with its SCF unconverged, 2 runs (40 atoms, 4 k-points, spin-polarised): 9.3 to 13 min each on 4 vCPUs (AMD EPYC).", "PBEsol+U single point (40 atoms, 4 k-points, spin-polarised): 8.3 min on 16 vCPUs (AMD EPYC).", "PBEsol+U single point (40 atoms, 4 k-points, spin-polarised): 73 s on 4 vCPUs (AMD EPYC).", "PBEsol+U search for the lowest filling of the orbitals (40 atoms, 4 k-points, spin-polarised, light settings): 5.3 min on 4 vCPUs (AMD EPYC).", "HSE06 single point with band energies (40 atoms, 9 k-points, bands at 3 k-points, spin-polarised): 69 min on 32 vCPUs (Intel Xeon).", "r²SCAN+rVV10 single point with independent-particle optics, with its SCF unconverged, 4 runs (40 atoms, 36 k-points, spin-polarised): from 10 min (1 k-point for the optics, 108 empty bands) to 57 min (238 empty bands) on 16 vCPUs, summing to 2.0 h.", "r²SCAN+rVV10 single point with independent-particle optics, 2 runs (40 atoms, 36 k-points, spin-polarised): 15 min (1 k-point for the optics, 108 empty bands) and 43 min (238 empty bands, k·p interpolation between the k-points) on 32 vCPUs (AMD EPYC).", "Together these used 117 vCPU-hours."]}}